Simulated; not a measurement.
{"formula": "Ca8Cr3N8", "space_group": "C2/m", "property": "Bader charges", "method": {"name": "r²SCAN, with Bader's analysis of the density", "program": "our DFT code", "known_error": "In our tests on over 100 crystals, our DFT code's and VASP's mean charges of an element differed by 0.01 e in the median, and by about 0.3 e at most, in perchlorates, where our DFT code's match a calculation with all the electrons."}, "notes": ["Sites are numbered by element in the order of the structure's list, and are given only where an element's atoms differ by 0.05 e or more.", "A Bader charge is not an oxidation state: in a salt it's usually smaller, and in an alloy it also counts how the atoms share the space.", "Our own script averages the atoms' charges, and gives any maximum of the density on a bond between two like atoms of a non-metal or metalloid to those atoms.", "Electrons between the atoms, as in an electride, count as an atom's unless the density has a maximum there.", "The remaining notes are on the crystal's structure and ground state.", "r²SCAN can give a metal moments that are too large, or that the real one lacks, and can choose the wrong order.", "r²SCAN puts the magnetic metals Cr, Fe and Co too low in energy beside many of their compounds, so this crystal's energy above the hull may be too high."], "caution": "The crystal's structure or ground state is in some doubt; see the notes after the results.", "structure": {"cell": {"a": 17.868, "b": 4.975, "c": 7.206, "beta": 106.92}, "sites": [["Ca", "4i", 0.0957, 0, 0.4576], ["Ca", "4i", 0.1672, 0, 0.9672], ["Ca", "4i", 0.3055, 0, 0.7011], ["Ca", "4i", 0.4706, 0, 0.2395], ["Cr", "2a", 0, 0, 0], ["Cr", "4i", 0.3114, 0, 0.2956], ["N", "4i", 0.0278, 0, 0.7824], ["N", "4i", 0.2198, 0, 0.3286], ["N", "4i", 0.3206, 0, 0.0666], ["N", "4i", 0.3962, 0, 0.4937]], "relaxed_in": "r²SCAN", "starting_structure": "a calculated one from the Alexandria database"}, "values": {"mean_charges_e": {"Ca": 1.44, "Cr": 0.7, "N": -1.7}, "charges_of_unlike_sites_e": {"Cr1": 0.07, "Cr2": 1.01, "N1": -1.8, "N2": -1.66, "N3": -1.63, "N4": -1.71}, "mean_basin_volumes_Å3": {"Ca": 13.3, "Cr": 19.4, "N": 17.7}}, "ground_state": {"method": "r²SCAN", "program": "our DFT code", "energy_above_hull_meV_per_atom": 57, "magnetic_order": "ferrimagnetic"}, "notes_on_the_results": {"notes": ["The remaining notes are on the crystal's structure and ground state.", "Without a U, r²SCAN may turn an insulating nitride with moments into a metal: in our tests HSE06 opened a gap of over 0.3 eV in 12 of 40 such metals."]}, "run_times": {"this_property": ["Our DFT code, r²SCAN single point with Bader charges (19 atoms, 336 k-points, spin-polarised): 1.7 min on 16 vCPUs (AMD EPYC)."]}}